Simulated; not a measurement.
{"formula": "HfTi3In4", "space_group": "Pmma", "property": "altermagnetism and spin splitting", "method": {"name": "r²SCAN", "program": "dft", "known_error": "Its classing of a given order agreed with a second analysis for all 137 antiferromagnets in our tests, so it is as sure as the calculated order and structure."}, "notes": ["The values leave out spin–orbit coupling.", "The remaining notes are on the crystal's structure and ground state.", "r²SCAN can give a metal moments that are too large, or that the real one lacks, and can choose the wrong order."], "caution": "The crystal's structure or ground state is in some doubt; see the notes after the results.", "values": {"is_altermagnet": false, "largest_spin_moment_within_a_sphere_μB": 0.93, "best_other_order_less_best_altermagnet_meV_per_magnetic_atom": -13}, "structure": {"cell": {"a": 9.869, "b": 6.087, "c": 5.294}, "sites": [["Hf", "2a", 0, 0, 0], ["Ti", "2b", 0, 0.5, 0], ["Ti", "2e", 0.25, 0, 0.3182], ["Ti", "2f", 0.25, 0.5, 0.3063], ["In", "4h", 0, 0.2546, 0.5], ["In", "4k", 0.25, 0.2536, 0.8294]], "relaxed_in": "r²SCAN", "starting_structure": "a calculated one from the Alexandria database"}, "ground_state": {"method": "r²SCAN", "program": "dft", "energy_above_hull_meV_per_atom": 22, "magnetic_order": "antiferromagnetic"}, "notes_on_the_results": {"notes": ["In the calculated order, spins are parallel out to 2.95 Å, and opposed in half of the Ti2–Ti3 pairs at 3.04 Å and in half of the Ti1–Ti2 pairs at 4.26 Å. An element's sites are numbered as they come in the structure. The real crystal's pattern can be another.", "It isn't an altermagnet, since a translation takes one spin's atoms to the other's, which makes the two spins' bands the same at every k-point. Of the orders that were searched, the best altermagnet lies 13 meV per Ti higher. That compares the best order of each sort on the structure and k-points of the search's rougher runs, and so leaves out what each gains by relaxing.", "The remaining notes are on the crystal's structure and ground state.", "In its magnetic order, a distortion shifts atoms by up to 0.02 Å, which is averaged out in the structure that is given."]}}